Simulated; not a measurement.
{"material": "monolayer MoTe₂ on Au(111)", "family": "contacts to monolayer semiconductors", "design": {"channel": "MoTe2", "contact": "Au", "face": null}, "system": "monolayer MoTe₂ on Au(111)", "channel": "MoTe₂", "contact": "Au", "contact_structure": "fcc", "contact_face": "(111)", "method": "One unstrained sheet on a slab of the contact, relaxed in r²SCAN+rVV10 by our DFT code, with 0.1 eV of Gaussian smearing, from a structure that the learned potential PET-MAD had chosen and relaxed. The free sheet's HSE06 band edges, with spin–orbit shifts from r²SCAN in VASP, are placed by the electrostatic potential at the sheet's innermost atoms. The values are the cells' weighted mean.", "check_against_measurements": {"summary": "Against published spectra of 18 monolayers on clean conductors (such as those of Bruix et al.), hole barriers were 0.20 eV off (root mean square, and 0.64 at worst), and the change from one channel to another 0.13 eV off, while three monolayer transistors' electron barriers (Xing et al. and Liu et al.) were 0.16 to 0.63 eV under the calculated ones. The change from one contact to another is much less sure: in those spectra it was 0.23 eV off, no better than predicting no change (0.20), and in devices, mostly of thicker flakes that were calculated as one sheet, it was 0.34 eV off against 0.42, a gain that rests on one laboratory's series, with only 5 of 14 large calculated changes measured at half their size or more. One more measured contact gave no result, as its relaxation didn't settle. A later comparison, with one spectrum each of MoSSe, WSSe, PtTe₂, phosphorene, arsenene and PbI₂ (such as that of Sakano et al.), was worse: their hole barriers were 0.38 eV off (0.73 for phosphorene), and a change of channel 0.41 eV, against 0.73 for predicting none. Beyond those, only the dichalcogenides of Mo and W, PtSe₂, InSe and GaSe were compared. The other properties, the metallic compounds and most of the other contacts weren't.", "properties": {"electron barrier": {"bar": "missed, with an error of 0.23 eV in a change of contact in spectra, against 0.20 for predicting no change, though it met the bar in devices and, over all the spectra, for a change of channel", "least_change_taken_as_resolved": "0.45 eV"}, "hole barrier": {"bar": "missed, with an error of 0.23 eV in a change of contact in spectra, against 0.20 for predicting no change, though it met the bar in devices and, over all the spectra, for a change of channel", "least_change_taken_as_resolved": "0.45 eV"}}, "failed": {"a barrier's change between two contacts, against spectra": "an error in a change of 0.23 eV, against a bar of 0.40 and 0.20 for predicting no change, though it beat that against devices"}}, "limits": "This is an ideal, clean and static contact to an undoped sheet, unlike a metal that is evaporated straight onto one. The free sheet's edges are moved rigidly, which leaves out the contact's screening of the gap and the mixing of their states. Barriers read from transistors can be far lower. Only Fe, Co and Ni have spin, and no charge density wave is looked for. The sheet can shift one thin slab's work function by up to about 0.3 eV.", "caution": "Some of these results are doubtful; see the notes after them.", "definitions": "The electron barrier is the sheet's conduction edge less the Fermi level, and the hole barrier the Fermi level less its valence edge. The spacing is between the two facing planes of atoms. The work of separation parts the two without letting either relax.", "free_sheet": {"lattice_A": [3.539, 3.539], "ionisation_energy_eV": 5.079, "electron_affinity_eV": 3.703}, "values": {"electron_barrier_eV": 0.623, "hole_barrier_eV": 0.753, "work_function_of_slab_underside_eV": 5.154, "vacuum_level_change_on_adding_sheet_eV": -0.856, "rigid_work_of_separation_J_per_m2": 0.784, "spacing_between_outer_planes_A": 2.84}, "cells": [{"contact_thickness": "4 planes", "contact_strains": [0.0157, 0.0157], "area_A2": 97.61, "weight": 0.5, "values": {"electron_barrier_eV": 0.571, "hole_barrier_eV": 0.805, "work_function_of_slab_underside_eV": 5.136, "vacuum_level_change_on_adding_sheet_eV": -0.897, "rigid_work_of_separation_J_per_m2": 0.767, "spacing_between_outer_planes_A": 2.828}, "largest_force_eV_per_A": 0.023, "structure_from_learned_potential": {"cell_A": [[10.616, 0.0, 0.0], [-5.308, 9.194, 0.0], [0.0, 0.0, 27.646]], "symbols": ["Mo", "Te", "Te", "Mo", "Te", "Te", "Mo", "Te", "Te", "Mo", "Te", "Te", "Mo", "Te", "Te", "Mo", "Te", "Te", "Mo", "Te", "Te", "Mo", "Te", "Te", "Mo", "Te", "Te", "Au", "Au", "Au", "Au", "Au", "Au", "Au", "Au", "Au", "Au", "Au", "Au", "Au", "Au", "Au", "Au", "Au", "Au", "Au", "Au", "Au", "Au", "Au", "Au", "Au", "Au", "Au", "Au", "Au", "Au", "Au", "Au", "Au", "Au", "Au", "Au", "Au", "Au", "Au", "Au", "Au", "Au", "Au", "Au", "Au", "Au", "Au", "Au", "Au", "Au", "Au", "Au"], "positions_A": [[5.238, 3.589, 18.832], [5.239, 5.626, 20.633], [5.232, 5.636, 17.028], [3.463, 6.652, 18.844], [3.466, 8.695, 20.633], [3.449, 8.685, 17.031], [1.688, 9.706, 18.832], [1.699, 11.75, 20.625], [1.7, 11.75, 17.013], [8.783, 3.574, 18.833], [8.769, 5.615, 20.634], [8.785, 5.606, 17.034], [7.004, 6.642, 18.829], [7.006, 8.685, 20.622], [7.006, 8.687, 17.018], [5.236, 9.71, 18.83], [5.242, 11.746, 20.634], [5.253, 11.749, 17.032], [12.321, 3.582, 18.844], [12.315, 5.623, 20.646], [12.312, 5.624, 17.057], [10.54, 6.64, 18.844], [10.54, 8.686, 20.634], [10.532, 8.677, 17.031], [8.776, 9.711, 18.83], [8.785, 11.748, 20.633], [8.783, 11.77, 17.031], [-0.0, -0.011, 14.103], [2.843, 0.714, 14.107], [0.778, 2.831, 14.135], [-1.235, 4.984, 14.138], [-3.25, 7.09, 14.105], [5.727, 1.42, 14.125], [3.663, 3.509, 14.14], [1.643, 5.66, 14.153], [-0.381, 7.816, 14.131], [8.564, 2.135, 14.126], [6.532, 4.242, 14.125], [4.516, 6.336, 14.13], [2.486, 8.49, 14.135], [4.083, 8.015, 11.756], [-3.675, 8.723, 11.756], [-0.408, 1.65, 11.756], [8.166, 3.772, 11.756], [6.125, 5.894, 11.756], [4.492, 0.236, 11.756], [2.45, 2.357, 11.756], [0.408, 4.479, 11.756], [-1.633, 6.601, 11.756], [7.35, 0.943, 11.756], [5.308, 3.065, 11.756], [3.267, 5.186, 11.756], [1.225, 7.308, 11.756], [2.858, 6.837, 9.397], [5.716, 7.544, 9.397], [8.983, 0.472, 9.397], [6.942, 2.593, 9.397], [4.9, 4.715, 9.397], [-2.042, 8.251, 9.397], [1.225, 1.179, 9.397], [-0.817, 3.3, 9.397], [-2.858, 5.422, 9.397], [0.817, 8.958, 9.397], [4.083, 1.886, 9.397], [2.042, 4.008, 9.397], [0.0, 6.129, 9.397], [1.633, 5.658, 7.0], [4.492, 6.365, 7.0], [2.45, 8.487, 7.0], [5.716, 1.414, 7.0], [3.675, 3.536, 7.0], [-3.267, 7.072, 7.0], [10.616, 0.0, 7.0], [8.575, 2.122, 7.0], [6.533, 4.243, 7.0], [-0.408, 7.78, 7.0], [2.858, 0.707, 7.0], [0.817, 2.829, 7.0], [-1.225, 4.951, 7.0]]}, "structure_after_dft": {"cell_A": [[10.616, 0.0, 0.0], [-5.308, 9.194, 0.0], [0.0, 0.0, 27.646]], "symbols": ["Mo", "Te", "Te", "Mo", "Te", "Te", "Mo", "Te", "Te", "Mo", "Te", "Te", "Mo", "Te", "Te", "Mo", "Te", "Te", "Mo", "Te", "Te", "Mo", "Te", "Te", "Mo", "Te", "Te", "Au", "Au", "Au", "Au", "Au", "Au", "Au", "Au", "Au", "Au", "Au", "Au", "Au", "Au", "Au", "Au", "Au", "Au", "Au", "Au", "Au", "Au", "Au", "Au", "Au", "Au", "Au", "Au", "Au", "Au", "Au", "Au", "Au", "Au", "Au", "Au", "Au", "Au", "Au", "Au", "Au", "Au", "Au", "Au", "Au", "Au", "Au", "Au", "Au", "Au", "Au", "Au"], "positions_A": [[5.242, 3.588, 18.729], [5.238, 5.631, 20.519], [5.223, 5.637, 16.932], [3.46, 6.652, 18.732], [3.464, 8.698, 20.518], [3.434, 8.687, 16.932], [1.684, 9.709, 18.73], [1.696, 11.751, 20.523], [1.698, 11.749, 16.923], [8.78, 3.567, 18.73], [8.765, 5.613, 20.52], [8.791, 5.593, 16.937], [7.006, 6.64, 18.716], [7.004, 8.686, 20.504], [7.007, 8.686, 16.918], [5.234, 9.708, 18.715], [5.242, 11.742, 20.52], [5.258, 11.756, 16.936], [12.324, 3.581, 18.735], [12.314, 5.624, 20.53], [12.31, 5.624, 16.958], [10.538, 6.635, 18.736], [10.533, 8.686, 20.521], [10.532, 8.668, 16.935], [8.776, 9.711, 18.718], [8.785, 11.749, 20.52], [8.788, 11.78, 16.934], [-0.003, -0.033, 14.073], [2.826, 0.727, 14.078], [0.742, 2.822, 14.124], [-1.232, 5.0, 14.127], [-3.236, 7.099, 14.076], [5.717, 1.438, 14.09], [3.647, 3.505, 14.123], [1.639, 5.652, 14.135], [-0.375, 7.846, 14.122], [8.55, 2.108, 14.093], [6.56, 4.235, 14.09], [4.539, 6.304, 14.117], [2.494, 8.465, 14.122], [4.083, 8.015, 11.774], [-3.675, 8.723, 11.774], [-0.408, 1.65, 11.774], [8.166, 3.772, 11.774], [6.125, 5.894, 11.774], [4.492, 0.236, 11.774], [2.45, 2.357, 11.774], [0.408, 4.479, 11.774], [-1.633, 6.601, 11.774], [7.35, 0.943, 11.774], [5.308, 3.065, 11.774], [3.267, 5.186, 11.774], [1.225, 7.308, 11.774], [2.858, 6.837, 9.468], [5.716, 7.544, 9.468], [8.983, 0.472, 9.468], [6.942, 2.593, 9.468], [4.9, 4.715, 9.468], [-2.042, 8.251, 9.468], [1.225, 1.179, 9.468], [-0.817, 3.3, 9.468], [-2.858, 5.422, 9.468], [0.817, 8.958, 9.468], [4.083, 1.886, 9.468], [2.042, 4.008, 9.468], [0.0, 6.129, 9.468], [1.633, 5.658, 7.134], [4.492, 6.365, 7.134], [2.45, 8.487, 7.134], [5.716, 1.414, 7.134], [3.675, 3.536, 7.134], [-3.267, 7.072, 7.134], [10.616, 0.0, 7.134], [8.575, 2.122, 7.134], [6.533, 4.243, 7.134], [-0.408, 7.78, 7.134], [2.858, 0.707, 7.134], [0.817, 2.829, 7.134], [-1.225, 4.951, 7.134]]}}, {"contact_thickness": "5 planes", "contact_strains": [0.0157, 0.0157], "area_A2": 97.61, "weight": 0.5, "values": {"electron_barrier_eV": 0.676, "hole_barrier_eV": 0.7, "work_function_of_slab_underside_eV": 5.171, "vacuum_level_change_on_adding_sheet_eV": -0.814, "rigid_work_of_separation_J_per_m2": 0.8, "spacing_between_outer_planes_A": 2.852}, "largest_force_eV_per_A": 0.02, "structure_from_learned_potential": {"cell_A": [[10.616, 0.0, 0.0], [-5.308, 9.194, 0.0], [0.0, 0.0, 30.024]], "symbols": ["Mo", "Te", "Te", "Mo", "Te", "Te", "Mo", "Te", "Te", "Mo", "Te", "Te", "Mo", "Te", "Te", "Mo", "Te", "Te", "Mo", "Te", "Te", "Mo", "Te", "Te", "Mo", "Te", "Te", "Au", "Au", "Au", "Au", "Au", "Au", "Au", "Au", "Au", "Au", "Au", "Au", "Au", "Au", "Au", "Au", "Au", "Au", "Au", "Au", "Au", "Au", "Au", "Au", "Au", "Au", "Au", "Au", "Au", "Au", "Au", "Au", "Au", "Au", "Au", "Au", "Au", "Au", "Au", "Au", "Au", "Au", "Au", "Au", "Au", "Au", "Au", "Au", "Au", "Au", "Au", "Au", "Au", "Au", "Au", "Au", "Au", "Au", "Au", "Au", "Au", "Au", "Au", "Au", "Au"], "positions_A": [[5.234, 3.591, 21.212], [5.234, 5.628, 23.012], [5.228, 5.637, 19.407], [3.459, 6.653, 21.222], [3.463, 8.696, 23.012], [3.446, 8.687, 19.41], [1.685, 9.708, 21.212], [1.695, 11.752, 23.004], [1.696, 11.752, 19.393], [8.778, 3.576, 21.213], [8.765, 5.618, 23.012], [8.781, 5.608, 19.413], [7.0, 6.645, 21.209], [7.002, 8.687, 23.002], [7.002, 8.689, 19.398], [5.232, 9.712, 21.21], [5.238, 11.748, 23.013], [5.248, 11.751, 19.411], [12.316, 3.584, 21.223], [12.31, 5.624, 23.024], [12.308, 5.626, 19.434], [10.536, 6.642, 21.222], [10.536, 8.687, 23.013], [10.528, 8.679, 19.41], [8.771, 9.712, 21.21], [8.78, 11.75, 23.012], [8.779, 11.772, 19.41], [0.001, -0.012, 16.479], [2.843, 0.712, 16.482], [0.776, 2.831, 16.509], [-1.235, 4.987, 16.513], [-3.25, 7.089, 16.481], [5.727, 1.42, 16.499], [3.66, 3.506, 16.514], [1.644, 5.659, 16.525], [-0.378, 7.817, 16.506], [8.564, 2.134, 16.499], [6.533, 4.241, 16.499], [4.517, 6.333, 16.504], [2.488, 8.488, 16.509], [4.083, 8.015, 14.126], [-3.675, 8.723, 14.126], [-0.408, 1.65, 14.126], [8.166, 3.772, 14.126], [6.125, 5.894, 14.126], [4.492, 0.236, 14.126], [2.45, 2.357, 14.126], [0.408, 4.479, 14.126], [-1.633, 6.601, 14.126], [7.35, 0.943, 14.126], [5.308, 3.065, 14.126], [3.267, 5.186, 14.126], [1.225, 7.308, 14.126], [2.858, 6.837, 11.764], [5.716, 7.544, 11.764], [8.983, 0.472, 11.764], [6.942, 2.593, 11.764], [4.9, 4.715, 11.764], [-2.042, 8.251, 11.764], [1.225, 1.179, 11.764], [-0.817, 3.3, 11.764], [-2.858, 5.422, 11.764], [0.817, 8.958, 11.764], [4.083, 1.886, 11.764], [2.042, 4.008, 11.764], [0.0, 6.129, 11.764], [1.633, 5.658, 9.4], [4.492, 6.365, 9.4], [2.45, 8.487, 9.4], [5.716, 1.414, 9.4], [3.675, 3.536, 9.4], [-3.267, 7.072, 9.4], [10.616, 0.0, 9.4], [8.575, 2.122, 9.4], [6.533, 4.243, 9.4], [-0.408, 7.78, 9.4], [2.858, 0.707, 9.4], [0.817, 2.829, 9.4], [-1.225, 4.951, 9.4], [0.408, 4.479, 7.0], [3.267, 5.186, 7.0], [1.225, 7.308, 7.0], [4.492, 0.236, 7.0], [2.45, 2.357, 7.0], [6.125, 5.894, 7.0], [4.083, 8.015, 7.0], [7.35, 0.943, 7.0], [5.308, 3.065, 7.0], [-1.633, 6.601, 7.0], [-3.675, 8.723, 7.0], [-0.408, 1.65, 7.0], [8.166, 3.772, 7.0]]}, "structure_after_dft": {"cell_A": [[10.616, 0.0, 0.0], [-5.308, 9.194, 0.0], [0.0, 0.0, 30.024]], "symbols": ["Mo", "Te", "Te", "Mo", "Te", "Te", "Mo", "Te", "Te", "Mo", "Te", "Te", "Mo", "Te", "Te", "Mo", "Te", "Te", "Mo", "Te", "Te", "Mo", "Te", "Te", "Mo", "Te", "Te", "Au", "Au", "Au", "Au", "Au", "Au", "Au", "Au", "Au", "Au", "Au", "Au", "Au", "Au", "Au", "Au", "Au", "Au", "Au", "Au", "Au", "Au", "Au", "Au", "Au", "Au", "Au", "Au", "Au", "Au", "Au", "Au", "Au", "Au", "Au", "Au", "Au", "Au", "Au", "Au", "Au", "Au", "Au", "Au", "Au", "Au", "Au", "Au", "Au", "Au", "Au", "Au", "Au", "Au", "Au", "Au", "Au", "Au", "Au", "Au", "Au", "Au", "Au", "Au", "Au"], "positions_A": [[5.239, 3.593, 21.09], [5.235, 5.636, 22.88], [5.22, 5.642, 19.292], [3.455, 6.656, 21.094], [3.459, 8.701, 22.88], [3.43, 8.69, 19.292], [1.679, 9.711, 21.091], [1.693, 11.754, 22.884], [1.695, 11.752, 19.286], [8.778, 3.568, 21.092], [8.763, 5.614, 22.882], [8.788, 5.595, 19.296], [7.004, 6.642, 21.078], [7.001, 8.688, 22.867], [7.004, 8.689, 19.28], [5.23, 9.71, 21.077], [5.241, 11.745, 22.882], [5.257, 11.758, 19.296], [12.322, 3.585, 21.096], [12.31, 5.627, 22.892], [12.307, 5.627, 19.315], [10.535, 6.636, 21.097], [10.529, 8.688, 22.883], [10.527, 8.67, 19.295], [8.772, 9.715, 21.079], [8.783, 11.753, 22.882], [8.786, 11.784, 19.294], [-0.004, -0.032, 16.41], [2.828, 0.726, 16.415], [0.748, 2.822, 16.462], [-1.232, 4.994, 16.464], [-3.237, 7.096, 16.413], [5.718, 1.435, 16.425], [3.649, 3.508, 16.46], [1.638, 5.653, 16.475], [-0.379, 7.841, 16.46], [8.552, 2.11, 16.428], [6.556, 4.235, 16.425], [4.535, 6.31, 16.456], [2.489, 8.468, 16.459], [4.083, 8.015, 14.113], [-3.675, 8.723, 14.113], [-0.408, 1.65, 14.113], [8.166, 3.772, 14.113], [6.125, 5.894, 14.113], [4.492, 0.236, 14.113], [2.45, 2.357, 14.113], [0.408, 4.479, 14.113], [-1.633, 6.601, 14.113], [7.35, 0.943, 14.113], [5.308, 3.065, 14.113], [3.267, 5.186, 14.113], [1.225, 7.308, 14.113], [2.858, 6.837, 11.81], [5.716, 7.544, 11.81], [8.983, 0.472, 11.81], [6.942, 2.593, 11.81], [4.9, 4.715, 11.81], [-2.042, 8.251, 11.81], [1.225, 1.179, 11.81], [-0.817, 3.3, 11.81], [-2.858, 5.422, 11.81], [0.817, 8.958, 11.81], [4.083, 1.886, 11.81], [2.042, 4.008, 11.81], [0.0, 6.129, 11.81], [1.633, 5.658, 9.502], [4.492, 6.365, 9.502], [2.45, 8.487, 9.502], [5.716, 1.414, 9.502], [3.675, 3.536, 9.502], [-3.267, 7.072, 9.502], [10.616, 0.0, 9.502], [8.575, 2.122, 9.502], [6.533, 4.243, 9.502], [-0.408, 7.78, 9.502], [2.858, 0.707, 9.502], [0.817, 2.829, 9.502], [-1.225, 4.951, 9.502], [0.408, 4.479, 7.169], [3.267, 5.186, 7.169], [1.225, 7.308, 7.169], [4.492, 0.236, 7.169], [2.45, 2.357, 7.169], [6.125, 5.894, 7.169], [4.083, 8.015, 7.169], [7.35, 0.943, 7.169], [5.308, 3.065, 7.169], [-1.633, 6.601, 7.169], [-3.675, 8.723, 7.169], [-0.408, 1.65, 7.169], [8.166, 3.772, 7.169]]}}], "notes_on_the_results": {"notes": ["some of the sheet's atoms lie about a bond's length from the contact's, so mixed states may lie in its gap"]}, "run_times": ["starting structure from the learned potential PET-MAD, 2 runs (79 to 92 atoms): 36 to 41 s each on 16 vCPUs (AMD EPYC).", "r²SCAN+rVV10 relaxation in our DFT code, 2 runs (79 to 92 atoms): 574 to 1,080 s each on 16 vCPUs (AMD EPYC).", "r²SCAN+rVV10 single point in our DFT code, 2 runs (79 to 92 atoms): 228 to 229 s each on 60 vCPUs (AMD EPYC).", "r²SCAN+rVV10 single points on the whole and its two parts in our DFT code, 2 runs (79 to 92 atoms): 145 to 195 s each on 16 vCPUs (AMD EPYC)."]}